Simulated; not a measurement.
{"formula": "CsSrMnBr5", "space_group": "C2/c", "property": "magnetic ordering temperature, exchange couplings and magnons", "method": {"name": "r²SCAN+U+rVV10 (U = 1.7 eV on Mn) fit to collinear orders' energies, with a classical Monte Carlo", "program": "The DFT code and UppASD 6.0.2", "known_error": "On oxides and fluorides with a U it was mostly too low, and came within a quarter of the measured ordering temperature for 7 of 9 in our first test but only 1 of 11 in a second, where it gave 0.1 to 2 times the measured one, and it was far too high for a ferromagnetic iodide."}, "notes": ["These values belong to the calculated collinear order, which may well not be the real one, and another order would have others.", "The couplings are from the energies of collinear orders, with the relaxed crystal held. 12 runs were made, in cells of up to 32 atoms. The k-meshes have 8 to 18 points.", "The Curie–Weiss temperature is much rougher than an ordering temperature, and can have the wrong sign where couplings compete.", "With the same couplings, quantum spins S would have mean-field and Curie–Weiss temperatures (S + 1)/S times as large as these classical ones.", "With a U the couplings and magnons may still be too strong. Classical spins order too low, which can hide that in the temperature.", "The remaining notes are on the crystal's structure and ground state.", "In our tests on five chlorides and bromides, the gap in r²SCAN with a U was up to 1.5 eV too narrow.", "r²SCAN+U+rVV10 can choose the wrong magnetic order, or give one to a crystal that really has none."], "caution": "Some of these results are doubtful; see the notes after them.", "structure": {"cell": {"a": 9.701, "b": 13.291, "c": 10.471, "beta": 112.64}, "sites": [["Cs", "4e", 0, 0.3547, 0.25], ["Sr", "4a", 0, 0, 0], ["Mn", "4e", 0, 0.6856, 0.25], ["Br", "4e", 0, 0.0948, 0.25], ["Br", "8f", 0.1171, 0.2098, 0.6187], ["Br", "8f", 0.179, 0.4226, 0.9426]], "relaxed_in": "r²SCAN+U+rVV10 (U = 1.7 eV on Mn)", "starting_structure": "a calculated one from the Alexandria database"}, "values": {"curie_temperature_K": null}, "ground_state": {"method": "r²SCAN+U+rVV10", "program": "dft", "energy_above_hull_meV_per_atom": 91, "magnetic_order": "ferromagnetic", "kind_of_order_is_decided_in_this_method": false}, "notes_on_the_results": {"notes": ["The fit is too poor for any of the figures below to be given as a value. Such a misfit comes from couplings of more than two spins, from orbitals that are filled differently in different orders, or from longer couplings than could be fitted.", "They are fitted to E = −Σ J e·e over pairs of unit vectors, so a positive J favours parallel spins. There are 4 couplings, out to 8.6 Å, which take in those of longer bonds. Of the couplings, 2 are too small to tell from none, and taken as none. The fit misses the energies by 0.02 meV per spin, where those energies span 0.20 meV per spin. The spins are Mn 5.0 μB, by the orders' net moments.", "The chief couplings in meV, each with the first atom's number of such neighbours: Mn–Mn −0.04 (4 at 8.23 Å), −0.02 (2 at 8.57 Å).", "All of one atom's couplings add up to: Mn −0.20 meV.", "Cooled in UppASD, the model ends in another collinear order, 0.20 meV per spin below this order. In that state the Mn–Mn pairs at 8.23 Å that are parallel in this order have a mean cosine of −1.00, and the Mn–Mn pairs at 8.57 Å that are parallel in this order have a mean cosine of −1.00.", "In a classical Monte Carlo (UppASD) the cooled state orders at 0.53 K, against 0.76 K in mean field. That state isn't the collinear order that was calculated. The order's stiffness depends on distant couplings, which stand in for all longer ones, so the Monte Carlo's figure is rough. The Curie–Weiss temperature is −0.76 K for these classical spins.", "The remaining notes are on the crystal's structure and ground state.", "The magnetic order is undecided, since the lowest states are too close to rank with confidence.", "The gap depends on the order: in r²SCAN+U+rVV10 and on the same k-points, another state, with opposed spins and no net moment, has a gap that is 0.30 eV wider."]}, "run_times": {"this_property": ["r²SCAN+U+rVV10 single point, 12 runs (spin-polarised): from 9 s (32 atoms, 8 k-points) to 42 s (32 atoms, 12 k-points) on 16 vCPUs, summing to 4.8 min.", "UppASD, classical Heisenberg Monte Carlo temperature scan with the model's ground state (2 spins and 6 couplings per cell, supercells of some thousands of spins): 30 s on 16 vCPUs (AMD EPYC).", "Together these used 84 vCPU-minutes."]}}